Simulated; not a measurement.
{"material": "Pm-3m FeCo(110) on Pnma SrRuO₃(100)", "family": "joints between two conductors", "design": {"substrate": "SrRuO3", "film": "FeCo", "fit": 1}, "method": "One abrupt interface between two stoichiometric slabs in vacuum, at 0 K, with the film strained to the substrate. Indices are on the axes of each space group's standard setting. Each crystal was relaxed beforehand in r²SCAN+rVV10 in VASP. The learned potential PET-MAD ranked its faces and endings, and with D3 chose the arrangement, and but for magnetic metals and some other magnets set the film's thinning and inner displacements and each slab's far face, which DFT holds as they are. r²SCAN+rVV10 in our DFT code (PAW, 480 eV, dipole correction) relaxed up to 6 Å on each side of the interface, and the same atoms of each slab alone, for up to three pairs of endings. The values are those of the pair with the highest work of separation less the cost of its two cuts, which is the potential's less what the bare slabs gain in DFT.", "check_against_measurements": {"summary": "The works were compared with published values for 30 pairs. The 6 pairs of solid elements, whose values rest on estimated surface energies, were 0.27 J/m² off (root mean square), but the 24 of a metal on a carbide, nitride or boride, mostly measured as liquid drops and then raised by 28% (the median by which the solid metals' calculated surface energies exceed their liquids' measured surface tensions), were 1.3 J/m² too high on average, and their differences hardly beat predicting none (1.15 against 1.26 J/m²). The work functions of 41 faces, nearly all of elements, were 0.31 eV off, and 0.11 eV too low on average. Works between other compounds, and the distance, are unchecked. About a fifth of the library was added after this comparison: most of its magnets, ordered alloys and semimetals, every crystal of over 24 atoms, and those with Pr, Nd or a noble gas.", "properties": {"work of separation": {"bar": "missed, with an error in a change of 1.18 J/m², against a bar of 0.45 and 1.44 for predicting no change", "least_change_taken_as_resolved": "1.45 J/m²"}, "contact potential": {"bar": "missed, with an error in a change of 0.41 eV, against a bar of 0.30 and 0.82 for predicting no change", "least_change_taken_as_resolved": "0.45 eV"}}}, "warnings": ["Nothing tests how far the two crystals would react in time, or whether this interface could be grown. Other faces, endings or oxygen contents can give very different values."], "substrate": {"formula": "SrRuO3", "space_group": "Pnma", "lattice_lengths_A": [5.531, 7.848, 5.568], "face": "(100)", "cells_in_the_ending": 1, "outer_planes_before_relaxing": "O₂, Sr₂Ru₂O₂ at 1.2 Å, O₂ at 2.4 Å, O₂ at 2.8 Å", "on_the_relaxed_bare_face": "each element's outermost atom lies at a depth of 0.0 Å for O, 1.0 Å for Sr and 1.0 Å for Ru", "bare_work_function_eV": 4.93}, "film": {"formula": "FeCo", "space_group": "Pm-3m", "lattice_lengths_A": [2.828, 2.828, 2.828], "face": "(110)", "cells_in_the_ending": 1, "outer_planes_before_relaxing": "FeCo, FeCo at 2.0 Å", "on_the_relaxed_bare_face": "each element's outermost atom lies at a depth of 0.0 Å for Fe and 0.1 Å for Co", "note": "The lattice lengths are the unstrained crystal's, and the bare levels the strained film's.", "bare_work_function_eV": 5.07}, "fit": "4 cells of FeCo(110) on 1 of SrRuO₃(100), with [001] along [001], in 43.7 Å² and 98 atoms; the film is strained by −1.6% and −1.9% in the plane and +1.9% along its normal", "values": {"work_of_separation_J_per_m2": 2.59, "shortest_distance_across_A": 1.91, "contact_potential_eV": 0.14}, "standard_errors": {"work_of_separation_J_per_m2": 0.01, "contact_potential_eV": 0.04}, "definitions": {"work_of_separation_J_per_m2": "The energy to part the interface into two relaxed slabs, with the film still strained.", "shortest_distance_across_A": "The shortest distance between an atom of the substrate and one of the film.", "contact_potential_eV": "The film's work function less the substrate's, on the bare faces that join.", "standard_errors": "Rough allowances for tied endings, a field in a slab, charge in r²SCAN's bands or a semimetal's gap on the k-mesh. They aren't statistical, and leave out the method's own error."}, "search": ["the learned potential PET-MAD, with D3's dispersion, relaxed 30 placings of 3 pairs of endings, and has a work of separation of 3.38 J/m² for this one", "SrRuO₃ ends, before relaxing and in one cell of its face, in O₂, Sr₂Ru₂O₂ at 1.2 Å, O₂ at 2.4 Å, O₂ at 2.8 Å", "FeCo ends, before relaxing and in one cell of its face, in FeCo, FeCo at 2.0 Å", "the potential has no spin, and was given Cr in place of Fe and Ni in place of Co", "in the search, ferromagnetic SrRuO₃ kept its bulk's structure throughout", "in the search, ferromagnetic FeCo kept its bulk's structure throughout"], "other_endings": ["in the same DFT with SrRuO₃ ending in O, O at 0.3 Å, Sr₂Ru₂O₂ at 1.5 Å, O₂ at 2.8 Å (the cut goes through a plane of O₂, and leaves it partly filled, with O), which ranks 0.12 J/m² behind: contact potential +0.07 eV and work of separation 2.56 J/m², with a bare work function of 5.00 eV for SrRuO₃ and Fe–O nearest across (its joined cell's furthest atom, of Sr, moved 0.30 Å)", "in the same DFT with SrRuO₃ ending in SrRu₂O₂, O₂ at 1.2 Å, O₂ at 1.6 Å, Sr₂Ru₂O₂ at 2.8 Å (the cut goes through a plane of Sr₂Ru₂O₂, and leaves it partly filled, with SrRu₂O₂), which ranks 0.21 J/m² behind: contact potential +1.78 eV and work of separation 2.90 J/m², with a bare work function of 3.29 eV for SrRuO₃ and Fe–O nearest across (its joined cell's furthest atom, of Sr, moved 0.28 Å)", "another pair of endings ties with the first, in this ranking or in the potential's alone, so its values could have come first"], "bonding": "shortest distance across 1.91 Å (Fe–O, the film's atom first); contacts within 1.17 times their covalent radii and 0.7 Å of both atoms' shortest: Fe–O 9.2 per nm² at 1.91–2.04 Å, Co–O 4.6 per nm² at 2.12–2.21 Å, Fe–Ru 4.6 per nm² at 2.51–2.53 Å, Co–Ru 4.6 per nm² at 2.97–3.09 Å", "structure": {"cell_A": [[5.568, 0.0, 0.0], [0.0, 7.848, 0.0], [0.0, 0.0, 38.4]], "symbols": "O O Sr O Ru Ru O Sr O O O O Sr O Ru Ru O Sr O O O O Sr O Ru Ru O Sr O O O O Sr O Ru Ru O Sr O O O O Sr O Ru Ru O Sr O O Fe Co Fe Co Fe Co Fe Co Fe Co Fe Co Fe Co Fe Co Fe Co Fe Co Fe Co Fe Co Fe Co Fe Co Fe Co Fe Co Fe Co Fe Co Fe Co Fe Co Fe Co Fe Co Fe Co Fe Co", "substrate_atoms": 50, "positions_from_the_learned_potential_A": [[1.23, 4.15, 6.67], [1.23, 7.62, 6.67], [5.55, 1.96, 7.77], [3.09, 5.89, 7.87], [2.78, 0.0, 7.9], [2.78, 3.92, 7.9], [2.48, 1.96, 7.92], [0.02, 5.89, 8.02], [4.34, 3.7, 9.12], [4.34, 0.23, 9.12], [1.55, 4.15, 9.44], [1.55, 7.62, 9.44], [2.8, 1.96, 10.54], [5.26, 5.89, 10.64], [0.0, 0.0, 10.66], [0.0, 3.92, 10.66], [0.31, 1.96, 10.68], [2.77, 5.89, 10.78], [4.01, 3.7, 11.88], [4.01, 0.23, 11.88], [1.23, 4.15, 12.21], [1.23, 7.62, 12.21], [5.55, 1.96, 13.3], [3.09, 5.89, 13.41], [2.78, 0.0, 13.43], [2.78, 3.92, 13.43], [2.48, 1.96, 13.45], [0.02, 5.89, 13.55], [4.34, 3.7, 14.65], [4.34, 0.23, 14.65], [1.55, 4.15, 14.97], [1.55, 7.62, 14.97], [2.8, 1.96, 16.07], [5.26, 5.89, 16.17], [0.0, 0.0, 16.19], [0.0, 3.92, 16.19], [0.31, 1.96, 16.21], [2.77, 5.89, 16.32], [4.01, 3.7, 17.41], [4.01, 0.23, 17.41], [1.23, 4.15, 17.74], [1.23, 7.62, 17.74], [5.55, 1.96, 18.83], [3.09, 5.89, 18.94], [2.78, 0.0, 18.96], [2.78, 3.92, 18.96], [2.48, 1.96, 18.98], [0.02, 5.89, 19.08], [4.34, 3.7, 20.18], [4.34, 0.23, 20.18], [0.23, 5.57, 31.73], [1.62, 7.53, 31.73], [0.23, 7.53, 29.69], [1.62, 5.57, 29.69], [0.23, 5.57, 27.65], [1.62, 7.53, 27.65], [0.23, 7.53, 25.61], [1.62, 5.57, 25.61], [0.23, 5.57, 23.58], [1.62, 7.53, 23.58], [0.23, 7.53, 21.54], [1.62, 5.57, 21.54], [0.23, 1.64, 31.73], [1.62, 3.6, 31.73], [0.23, 3.6, 29.69], [1.62, 1.64, 29.69], [0.23, 1.64, 27.65], [1.62, 3.6, 27.65], [0.23, 3.6, 25.61], [1.62, 1.64, 25.61], [0.23, 1.64, 23.58], [1.62, 3.6, 23.58], [0.23, 3.6, 21.54], [1.62, 1.64, 21.54], [3.02, 5.57, 31.73], [4.41, 7.53, 31.73], [3.02, 7.53, 29.69], [4.41, 5.57, 29.69], [3.02, 5.57, 27.65], [4.41, 7.53, 27.65], [3.02, 7.53, 25.61], [4.41, 5.57, 25.61], [3.02, 5.57, 23.58], [4.41, 7.53, 23.58], [3.02, 7.53, 21.54], [4.41, 5.57, 21.54], [3.02, 1.64, 31.73], [4.41, 3.6, 31.73], [3.02, 3.6, 29.69], [4.41, 1.64, 29.69], [3.02, 1.64, 27.65], [4.41, 3.6, 27.65], [3.02, 3.6, 25.61], [4.41, 1.64, 25.61], [3.02, 1.64, 23.58], [4.41, 3.6, 23.58], [3.02, 3.6, 21.54], [4.41, 1.64, 21.54]], "relaxed_positions_A": [[1.23, 4.15, 6.67], [1.23, 7.62, 6.67], [5.55, 1.96, 7.77], [3.09, 5.89, 7.87], [2.78, 0.0, 7.9], [2.78, 3.92, 7.9], [2.48, 1.96, 7.92], [0.02, 5.89, 8.02], [4.34, 3.7, 9.12], [4.34, 0.23, 9.12], [1.55, 4.15, 9.44], [1.55, 7.62, 9.44], [2.8, 1.96, 10.54], [5.26, 5.89, 10.64], [0.0, 0.0, 10.66], [0.0, 3.92, 10.66], [0.31, 1.96, 10.68], [2.77, 5.89, 10.78], [4.01, 3.7, 11.88], [4.01, 0.23, 11.88], [1.23, 4.15, 12.21], [1.23, 7.62, 12.21], [5.55, 1.96, 13.3], [3.09, 5.89, 13.41], [2.78, 0.0, 13.43], [2.78, 3.92, 13.43], [2.48, 1.96, 13.45], [0.02, 5.89, 13.55], [4.37, 3.72, 14.6], [4.37, 0.2, 14.6], [1.58, 4.12, 14.99], [1.58, 7.64, 14.99], [2.76, 1.96, 16.1], [5.29, 5.88, 16.18], [-0.04, 0.01, 16.18], [-0.04, 3.9, 16.18], [0.25, 1.96, 16.14], [2.71, 5.88, 16.39], [4.01, 3.74, 17.37], [4.01, 0.17, 17.37], [1.15, 4.01, 17.82], [1.15, 7.75, 17.81], [5.39, 1.96, 18.65], [2.82, 5.87, 18.97], [2.55, -0.04, 19.31], [2.57, 3.95, 19.3], [2.43, 1.95, 19.36], [-0.22, 5.89, 18.7], [4.57, 3.92, 20.26], [4.56, 0.12, 20.26], [0.57, 5.76, 31.72], [1.96, 7.72, 31.72], [0.57, 7.72, 29.68], [1.96, 5.76, 29.68], [0.57, 5.76, 27.64], [1.96, 7.72, 27.64], [0.57, 7.73, 25.63], [1.96, 5.77, 25.63], [0.58, 5.77, 23.58], [1.94, 7.73, 23.6], [0.61, 7.73, 21.47], [1.96, 5.78, 21.57], [0.57, 1.84, 31.72], [1.96, 3.8, 31.72], [0.57, 3.8, 29.68], [1.96, 1.84, 29.68], [0.57, 1.84, 27.64], [1.96, 3.8, 27.64], [0.57, 3.8, 25.63], [1.96, 1.84, 25.62], [0.58, 1.84, 23.56], [1.94, 3.8, 23.61], [0.61, 3.82, 21.5], [1.99, 1.86, 21.43], [3.36, 5.76, 31.72], [4.75, 7.72, 31.72], [3.36, 7.72, 29.68], [4.75, 5.76, 29.68], [3.36, 5.76, 27.64], [4.75, 7.72, 27.64], [3.36, 7.73, 25.62], [4.75, 5.76, 25.63], [3.34, 5.77, 23.62], [4.77, 7.73, 23.62], [3.33, 7.71, 21.7], [4.73, 5.74, 21.69], [3.36, 1.84, 31.72], [4.75, 3.8, 31.72], [3.36, 3.8, 29.68], [4.75, 1.84, 29.68], [3.36, 1.84, 27.64], [4.75, 3.8, 27.64], [3.35, 3.8, 25.62], [4.75, 1.84, 25.62], [3.34, 1.84, 23.59], [4.76, 3.8, 23.63], [3.32, 3.82, 21.71], [4.75, 1.83, 21.65]], "largest_force_eV_per_A": 0.055}, "run_times": ["structure search with the learned potential PET-MAD and D3 (98 atoms): 79 s on 16 vCPUs (Intel Xeon).", "r²SCAN+rVV10 relaxation of a slab in our DFT code (98 atoms): 3,643 s on 16 vCPUs (AMD EPYC).", "r²SCAN+rVV10 relaxation of a slab in our DFT code, 9 runs (48 to 98 atoms): 109 to 2,860 s each on 16 vCPUs (AMD EPYC, Intel Xeon).", "r²SCAN+rVV10 single point of a slab in our DFT code, 7 runs (48 to 98 atoms): 39 to 1,635 s each on 16 vCPUs (AMD EPYC, Intel Xeon)."]}